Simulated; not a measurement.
{"material": "amorphous SiO₂/largely crystalline HfO₂ with an oxide layer of 50% Gd and 50% Ti", "family": "dipole layers between amorphous silica and largely crystalline hafnia", "design": {"dopant": "Gd", "codopant": "Ti", "share": 50}, "added_cations_1e14_per_cm2": {"Gd": 3.63, "Ti": 3.63}, "method": "Learned potentials made this structure. NEP89 quenched the two films, and PET-MAD relaxed them, and then, with every mass set to 25 u, melted the middle of the stack at 5000 K, held it at 3200 K for 4.5 ps, cooled it to 1400 K in 9 ps and then to 100 K, and relaxed it. r²SCAN in VASP at 420 eV (PAW, Γ point, dipole correction) then relaxed it for up to 12 steps, towards 0.12 eV/Å. Atoms tagged 0 stayed where the potentials put them, and those tagged 2 moved as one body. A threshold shift is the vacuum step of a blank, which is the same stack with a layer of HfO₂, less this stack's. The learned potential is poor for open 4f shells, so it melted Y in place of Gd, and only the DFT relaxation tells the two apart. There Gd is trivalent, with its 4f electrons held in the core, so their levels are left out of the gap. Our DFT code has no PAW file of Eu, Gd or Yb with 4f in the core, so VASP calculated these cells. The undoped ones are our DFT code's.", "check_against_measurements": "This method missed its check: for six elements, differences between mean shifts were 0.32 V off, where 0.25 was allowed and predicting no change gives 0.44. That supports a large change's direction, and not its size. The other quantities are unchecked. Measured with Gd alone, in other stacks: about −0.35 V from a cap of unknown dose, though +0.11 V without the gate's silicon overlayer (Caraveo-Frescas et al., Applied Physics Letters, 2012). Measured with Ti alone, in other stacks: about +0.25 V for 1 nm of its oxide (Maeng et al., Applied Physics Letters 96, 082905, 2010).", "limits": "There is no silicon channel, gate metal or fixed charge, and the layer was put at the interface by hand. The potentials have no explicit long-range electrostatics. PET-MAD's energies favour large dipoles more than r²SCAN's do, so it probably exaggerates differences between layers. The slab's free faces can set its gap. The melt's height is fixed by an assumed volume for each oxide, which the added thickness mostly repeats.", "note": "This is one small glass. Its step scatters from glass to glass by 0.6 to 1.2 V, depending on the layer, so only the mean of many is a prediction. A state's shares are of its weight inside VASP's PAW spheres, and another division would give other shares.", "zero_of_the_shifts": "The blank only adds HfO₂ to HfO₂, which should shift nothing, yet its vacuum step lies 0.26 ± 0.05 V from that of the stack with no layer, for an unknown cause. So the zero of these shifts is unsure by about that much, and those from the blank were mostly more negative than the measured ones.", "threshold_shift_of_all_cells_V": {"mean": -0.309, "standard_error": 0.072, "cells": 126, "mean_from_the_stack_with_no_layer": -0.04}, "r2SCAN": {"vacuum_step_hafnia_less_silica_eV": -0.352, "slab_gap_eV": 2.869, "highest_filled_state_shares": {"O": 0.94, "Si": 0.0, "Hf": 0.06, "Ti": 0.0, "Gd": 0.0}, "lowest_empty_state_shares": {"O": 0.08, "Si": 0.0, "Hf": 0.05, "Ti": 0.86, "Gd": 0.01}, "threshold_shift_V": -0.664, "largest_force_left_eV_per_angstrom": 0.199, "dopants": {"Gd": {"effective_coordination_number": 5.19, "oxygen_bond_angstrom": 2.271, "share_of_its_oxygens_on_Si": 0.2, "share_of_its_oxygens_on_Hf": 0.85}, "Ti": {"effective_coordination_number": 4.99, "oxygen_bond_angstrom": 1.942, "share_of_its_oxygens_on_Si": 0.0, "share_of_its_oxygens_on_Hf": 0.95}}, "Si_O_Si_bridges": 45, "oxygens_on_one_Si": 6, "O_O_bonds": 0}, "structure_from_the_learned_potentials": {"cell_angstrom": [10.5, 10.5, 29.0], "elements": "O Si O O O Si Si Si Si O O Si O O O O Si O O O O O O Si O Si O O O O O Si O O O O Si O O Si O O Si O Si Si O O O Si Si Si Si O Si Si O Si O O O Si Si O O O O O O O O O O Hf O O O Hf Hf Hf O O O Hf O O O O Hf Hf Hf Hf O Hf Hf O O O O O Hf Hf O O O Hf Hf Hf O O O O O O O Hf O O O O O O O Hf O O Hf Hf Hf O O Hf O O O O Hf O O O O O O Hf O O Ti Gd O O O Gd Ti O O O O O Gd O Ti O O O Gd Ti", "tags": "1001110111111100000110001101011101111010101110000101000111010000011100012222111221212111111121221122212122212222111211122112121221112211221122121111111111111111111111", "positions_angstrom": [[0.256, 8.063, 13.392], [4.524, 10.298, 5.771], [1.972, 4.996, 6.317], [3.19, 10.326, 9.84], [1.363, 4.298, 10.146], [3.845, 2.558, 12.012], [3.104, 3.962, 6.887], [0.292, 5.086, 11.123], [5.944, 9.288, 11.026], [0.634, 8.342, 10.468], [7.028, 5.615, 10.474], [0.407, 8.878, 11.993], [3.078, 1.174, 12.127], [7.567, 3.148, 10.465], [4.598, 0.019, 7.409], [3.506, 0.895, 5.108], [0.924, 6.164, 6.782], [7.426, 4.479, 6.164], [9.435, 8.549, 8.481], [9.751, 4.051, 11.769], [9.005, 1.582, 11.955], [1.912, 10.171, 6.712], [0.801, 6.593, 8.351], [9.848, 1.529, 6.115], [1.281, 5.644, 12.342], [7.026, 6.518, 11.857], [3.828, 8.836, 5.547], [4.549, 9.433, 11.875], [4.62, 3.964, 6.22], [3.388, 6.06, 13.821], [3.491, 5.511, 11.002], [10.367, 7.459, 9.356], [3.237, 8.404, 8.065], [5.27, 2.289, 12.725], [5.734, 6.32, 12.817], [3.484, 4.21, 17.939], [3.161, 10.209, 11.471], [7.57, 10.186, 7.364], [7.574, 3.357, 13.16], [2.565, 8.672, 6.591], [9.454, 9.614, 11.981], [9.697, 3.078, 6.522], [8.467, 3.089, 11.822], [6.869, 8.025, 11.257], [6.408, 2.448, 13.843], [2.15, 1.126, 5.99], [9.974, 0.565, 7.428], [9.91, 5.659, 6.398], [6.497, 2.114, 6.751], [2.991, 4.367, 9.918], [7.138, 0.727, 6.18], [8.522, 0.223, 11.263], [8.919, 4.444, 6.87], [8.658, 4.427, 8.488], [4.135, 9.626, 8.694], [7.317, 4.401, 9.45], [5.5, 9.232, 9.46], [2.889, 5.27, 12.513], [6.092, 4.233, 8.366], [3.586, 8.548, 14.548], [2.488, 2.455, 6.886], [8.942, 10.105, 8.246], [6.124, 3.7, 6.823], [1.508, 7.546, 6.108], [8.492, 1.073, 5.336], [6.918, 0.034, 11.43], [8.809, 0.276, 9.687], [9.899, 6.216, 10.345], [3.309, 4.565, 8.352], [6.03, 0.002, 5.235], [0.724, 1.404, 5.258], [3.798, 3.04, 10.46], [3.575, 2.786, 22.074], [5.325, 3.903, 22.356], [0.078, 5.313, 21.874], [5.318, 5.274, 23.825], [5.202, 8.536, 16.486], [7.026, 10.496, 19.653], [5.11, 8.11, 18.468], [7.078, 1.32, 23.465], [7.076, 0.063, 21.883], [7.056, 8.962, 18.21], [1.824, 0.024, 23.837], [5.228, 7.218, 14.523], [7.072, 8.037, 22.066], [7.259, 0.899, 17.35], [2.122, 8.014, 16.636], [6.763, 8.539, 14.401], [1.803, 3.005, 18.478], [3.596, 0.544, 19.697], [10.177, 5.281, 19.723], [3.992, 5.195, 19.534], [3.563, 5.314, 21.874], [7.636, 2.592, 16.348], [8.828, 3.902, 22.358], [8.822, 5.276, 23.826], [0.3, 1.631, 17.967], [5.588, 1.418, 19.741], [8.83, 0.024, 23.835], [5.325, 0.024, 23.838], [5.322, 9.154, 22.366], [1.825, 8.29, 18.582], [3.572, 0.062, 21.882], [4.691, 0.475, 15.77], [0.077, 2.787, 22.076], [3.568, 6.565, 23.459], [1.826, 3.904, 22.362], [8.972, 8.068, 18.417], [0.077, 0.064, 21.878], [0.071, 8.038, 22.069], [5.329, 2.467, 23.885], [1.818, 7.717, 23.889], [8.728, 3.958, 20.266], [5.274, 9.324, 20.152], [6.103, 5.995, 15.866], [3.576, 1.317, 23.465], [5.674, 6.188, 18.538], [1.881, 9.56, 20.164], [8.359, 7.179, 16.656], [1.828, 2.466, 23.892], [5.323, 7.714, 23.887], [1.669, 3.265, 16.185], [7.095, 1.158, 14.596], [7.07, 6.567, 23.454], [0.019, 9.482, 17.965], [7.068, 5.313, 21.87], [6.735, 9.998, 15.896], [8.823, 9.155, 22.362], [0.077, 1.315, 23.466], [8.284, 1.536, 19.78], [5.427, 3.98, 20.272], [10.448, 0.45, 16.378], [7.079, 2.788, 22.072], [8.818, 7.716, 23.886], [0.184, 4.391, 17.999], [8.465, 6.199, 18.946], [1.821, 9.155, 22.362], [3.571, 8.037, 22.075], [8.882, 9.757, 15.727], [1.943, 1.689, 20.063], [1.822, 5.275, 23.836], [8.826, 2.467, 23.892], [8.791, 9.319, 20.137], [0.071, 6.568, 23.459], [3.076, 3.686, 12.897], [0.278, 7.156, 19.185], [7.286, 5.705, 17.216], [1.73, 7.154, 14.702], [1.797, 0.097, 15.744], [3.364, 7.115, 19.209], [0.21, 5.664, 15.305], [10.475, 0.51, 19.78], [3.406, 9.642, 16.024], [3.334, 1.673, 17.985], [3.538, 9.587, 18.144], [9.566, 2.271, 15.746], [8.459, 4.499, 16.348], [1.805, 4.418, 20.061], [8.8, 7.611, 14.486], [1.853, 9.579, 12.161], [10.494, 4.106, 16.152], [8.322, 6.444, 12.786], [5.894, 3.176, 15.236], [6.921, 3.593, 18.053], [3.83, 2.604, 16.164], [7.051, 3.016, 19.76]]}, "structure_after_r2SCAN": {"cell_angstrom": [10.5, 10.5, 29.0], "elements": "O Si O O O Si Si Si Si O O Si O O O O Si O O O O O O Si O Si O O O O O Si O O O O Si O O Si O O Si O Si Si O O O Si Si Si Si O Si Si O Si O O O Si Si O O O O O O O O O O Hf O O O Hf Hf Hf O O O Hf O O O O Hf Hf Hf Hf O Hf Hf O O O O O Hf Hf O O O Hf Hf Hf O O O O O O O Hf O O O O O O O Hf O O Hf Hf Hf O O Hf O O O O Hf O O O O O O Hf O O Ti Gd O O O Gd Ti O O O O O Gd O Ti O O O Gd Ti", "tags": "1001110111111100000110001101011101111010101110000101000111010000011100012222111221212111111121221122212122212222111211122112121221112211221122121111111111111111111111", "positions_angstrom": [[0.26, 8.038, 13.273], [4.524, 10.298, 5.771], [1.972, 4.996, 6.317], [3.215, 10.345, 9.844], [1.254, 4.357, 10.051], [3.793, 2.533, 11.881], [3.104, 3.962, 6.887], [0.231, 5.109, 11.092], [5.965, 9.268, 10.978], [0.662, 8.346, 10.424], [6.979, 5.609, 10.411], [0.403, 8.907, 11.929], [3.258, 1.086, 12.239], [7.571, 3.128, 10.418], [4.598, 0.019, 7.409], [3.506, 0.895, 5.108], [0.924, 6.164, 6.782], [7.426, 4.479, 6.164], [9.435, 8.549, 8.481], [9.735, 4.043, 11.729], [8.948, 1.599, 11.981], [1.912, 10.171, 6.712], [0.801, 6.593, 8.351], [9.848, 1.529, 6.115], [1.25, 5.592, 12.319], [6.956, 6.546, 11.754], [3.828, 8.836, 5.547], [4.55, 9.304, 11.819], [4.62, 3.964, 6.22], [3.354, 5.999, 13.776], [3.458, 5.399, 10.979], [10.359, 7.465, 9.342], [3.237, 8.404, 8.065], [5.346, 2.53, 12.285], [5.588, 6.486, 12.608], [3.09, 4.696, 17.588], [3.194, 10.17, 11.472], [7.57, 10.186, 7.364], [7.538, 3.501, 13.088], [2.565, 8.672, 6.591], [9.435, 9.628, 11.953], [9.697, 3.078, 6.522], [8.437, 3.115, 11.796], [6.968, 8.046, 11.11], [6.267, 2.613, 13.594], [2.15, 1.126, 5.99], [9.974, 0.565, 7.428], [9.91, 5.659, 6.398], [6.497, 2.114, 6.751], [2.875, 4.336, 9.868], [7.138, 0.727, 6.18], [8.485, 0.246, 11.258], [8.919, 4.444, 6.87], [8.658, 4.427, 8.488], [4.135, 9.626, 8.694], [7.312, 4.391, 9.432], [5.516, 9.243, 9.418], [2.855, 5.203, 12.488], [6.092, 4.233, 8.366], [3.293, 8.613, 14.227], [2.488, 2.455, 6.886], [8.942, 10.105, 8.246], [6.124, 3.7, 6.823], [1.508, 7.546, 6.108], [8.492, 1.073, 5.336], [6.884, 0.039, 11.419], [8.789, 0.285, 9.682], [9.848, 6.258, 10.342], [3.309, 4.565, 8.352], [6.03, 0.002, 5.235], [0.724, 1.404, 5.258], [3.498, 2.902, 10.338], [3.242, 3.239, 21.689], [4.992, 4.355, 21.97], [-0.255, 5.766, 21.489], [4.985, 5.726, 23.439], [4.875, 8.758, 16.152], [6.691, 10.905, 19.227], [4.774, 8.482, 18.148], [6.744, 1.772, 23.08], [6.742, 0.516, 21.498], [6.722, 9.312, 17.82], [1.49, 0.476, 23.452], [5.026, 7.444, 14.268], [6.739, 8.49, 21.681], [6.835, 1.204, 17.103], [1.778, 8.385, 16.314], [6.57, 8.736, 14.163], [1.561, 3.435, 18.105], [3.294, 0.957, 19.315], [9.877, 5.67, 19.374], [3.632, 5.62, 19.196], [3.23, 5.766, 21.489], [7.248, 2.892, 16.127], [8.495, 4.354, 21.973], [8.488, 5.729, 23.44], [0.14, 1.979, 17.529], [5.26, 1.815, 19.435], [8.497, 0.477, 23.45], [4.992, 0.477, 23.453], [4.989, 9.607, 21.98], [1.506, 8.725, 18.262], [3.239, 0.515, 21.496], [4.404, 0.636, 15.338], [-0.256, 3.239, 21.691], [3.235, 7.017, 23.074], [1.492, 4.357, 21.977], [8.668, 8.448, 18.07], [-0.257, 0.517, 21.492], [-0.262, 8.491, 21.684], [4.996, 2.919, 23.5], [1.484, 8.17, 23.504], [8.412, 4.368, 19.901], [4.964, 9.737, 19.772], [5.795, 6.222, 15.641], [3.243, 1.77, 23.08], [5.348, 6.582, 18.278], [1.57, 9.988, 19.808], [8.016, 7.481, 16.401], [1.494, 2.919, 23.507], [4.99, 8.167, 23.502], [1.312, 3.661, 15.767], [6.851, 1.315, 14.368], [6.737, 7.02, 23.069], [-0.251, 9.876, 17.629], [6.734, 5.765, 21.485], [6.501, 10.189, 15.633], [8.49, 9.607, 21.976], [-0.256, 1.768, 23.08], [7.952, 1.943, 19.402], [5.059, 4.389, 19.912], [10.222, 0.775, 16.026], [6.746, 3.24, 21.686], [8.485, 8.169, 23.501], [-0.145, 4.674, 17.703], [8.158, 6.624, 18.69], [1.488, 9.607, 21.977], [3.237, 8.49, 21.69], [8.626, 10.035, 15.531], [1.68, 2.119, 19.663], [1.488, 5.727, 23.451], [8.493, 2.92, 23.507], [8.44, 9.737, 19.734], [-0.262, 7.021, 23.074], [3.022, 3.598, 12.865], [-0.013, 7.509, 18.756], [6.945, 6.003, 17.022], [1.586, 7.01, 14.661], [1.605, 0.543, 15.364], [3.03, 7.528, 18.854], [-0.294, 5.969, 15.085], [10.131, 0.97, 19.396], [3.103, 9.833, 15.628], [3.106, 2.098, 17.602], [3.232, 9.968, 17.764], [9.171, 2.52, 15.509], [8.107, 4.759, 16.117], [1.482, 4.819, 19.722], [8.683, 7.758, 14.287], [1.79, 9.702, 12.074], [10.067, 4.352, 15.879], [8.208, 6.404, 12.717], [5.583, 3.35, 14.901], [6.545, 3.963, 17.755], [3.375, 2.673, 15.579], [6.7, 3.411, 19.483]]}, "run_times": ["melt and quench of 2 cells with the learned potential PET-MAD, 64 runs (166 atoms): 3,699 to 5,642 s each on 4 vCPUs (AMD EPYC).", "r²SCAN relaxation in VASP, 128 runs (166 atoms): 1,316 to 18,866 s each on 16 vCPUs (AMD EPYC, Intel Xeon).", "HSE06 single point in VASP, 4 runs (166 atoms): 1,279 to 2,992 s each on 16 vCPUs (AMD EPYC, Intel Xeon)."]}